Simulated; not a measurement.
{"formula": "Na4TcN3", "space_group": "Cc", "property": "refractive index and optical absorption", "method": {"name": "r²SCAN by independent particles, moved to HSE06's gap, without excitons, local fields, phonons or spin–orbit coupling", "program": "dft", "known_error": "In our tests on 54 crystals with direct gaps over 1.2 eV, it missed the refractive index measured below the gap by 3% on average, while Abbe numbers were about a quarter too high, and absorption near the edge was often only half the measured."}, "notes": ["The onsets share the error of HSE06's gap. In our tests on 150 semiconductors to which it gave 1 to 4 eV, HSE06 missed the measured gap by 0.3 eV on average, and was up to about 1 eV too narrow in ionic ones.", "Coordinates of k are in the reciprocal axes of the conventional cell.", "The remaining notes are on the crystal's structure and ground state.", "The gap in r²SCAN is typically 20 to 30% too narrow, by our tests."], "values": {"refractive_index_at_long_wavelengths": 2.09, "electronic_permittivity": 4.37, "refractive_index_at_589_nm": 2.2, "refractive_index_at_589_nm_by_polarisation": {"at 5° from c": 2.06, "along b": 2.25, "nearly perpendicular to the bc plane": 2.29}, "birefringence_at_long_wavelengths": 0.22, "birefringence_at_589_nm": 0.23, "abbe_number": 12, "onset_of_direct_absorption_at_1_per_μm_eV": 3.03, "onset_above_band_gap_eV": 0.13, "onset_of_direct_absorption_at_10_per_μm_eV": 3.98, "direct_absorption_at_589_nm_per_μm": 0, "efficiency_of_an_ideal_solar_cell_0.5_μm_thick_by_direct_absorption_percent": 4.1}, "structure": {"cell": {"a": 10.833, "b": 5.971, "c": 8.816, "beta": 114.5}, "sites": [["Na", "4a", 0, 0.1394, 0], ["Na", "4a", 0.0797, 0.3053, 0.6815], ["Na", "4a", 0.1931, 0.1657, 0.4056], ["Na", "4a", 0.2778, 0.3238, 0.0725], ["Tc", "4a", 0.407, 0.1518, 0.7949], ["N", "4a", 0.055, 0.4918, 0.913], ["N", "4a", 0.2449, 0.019, 0.6888], ["N", "4a", 0.4402, 0.4202, 0.7333]], "relaxed_in": "r²SCAN", "starting_structure": "a guess, made by putting other elements into another crystal's structure, and relaxing or resizing it with learned potentials"}, "ground_state": {"method": "r²SCAN", "program": "dft", "energy_above_hull_meV_per_atom": 7, "magnetic_order": "none"}, "notes_on_the_results": {"notes": ["Every transition is moved up by 0.87 eV, which makes the least direct gap 3.00 eV, as in HSE06. The band gap in HSE06 is 2.91 eV, and without phonons nothing is absorbed between the two.", "The transition across r²SCAN's least direct gap, at a point near k = (0, 0.33, 0), is weak: its Kane energy 2|p|²/m is 0.02 eV, as a mean over polarisations. The first transition at that point whose mean Kane energy is 1 eV or more lies 1.89 eV higher.", "The polarisations' onsets lie close together: their spread, from where one reaches 1 per μm to where all do, is 0.05 eV.", "Up to 10 eV, the mean ε₂, smoothed by 0.1 eV, has peaks of 1.2 at 3.4 eV, 6.5 at 5.4 eV, 10 at 6.5 eV and 3.4 at 9.0 eV.", "Sunlight (AM1.5G) offers 2.4 mA/cm² above the band gap of 2.91 eV, of which a film 500 nm thick on a mirror, with no reflection at its front, absorbs 1.7 by direct transitions. With only the radiative loss of a perfect absorber with that gap, a film's efficiency would be 4.1%."]}, "run_times": {"this_property": ["HSE06 single point with band energies (16 atoms, 45 k-points, bands at 8 k-points): 44 s on 16 vCPUs (AMD EPYC).", "r²SCAN single point with independent-particle optics (16 atoms, 72 k-points, 36-point k-mesh for the optics, 130 bands, k·p interpolation between the k-points): 1.8 min on 4 vCPUs (Intel Xeon).", "r²SCAN single point with independent-particle optics (16 atoms, 72 k-points, 1 k-point for the optics, 35 empty bands): 55 s on 4 vCPUs (Intel Xeon).", "Together these used 23 vCPU-minutes."]}}